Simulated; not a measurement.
{"formula": "Sr2CoNbO6", "space_group": "Fm-3m", "property": "refractive index and optical absorption", "method": {"name": "r²SCAN+U by independent particles, moved to HSE06's gap, without excitons, local fields, phonons or spin–orbit coupling", "program": "dft", "known_error": "In our test on pyrite, in which so large a shift was set by d levels, this method put the edge of absorption over 1 eV too high."}, "notes": ["The onsets share the error of HSE06's gap. In our tests on eight compounds of Cr, Fe, Co or Ni without moments, HSE06's gap was always wider than the measured one, by 0.5 to 2.3 eV, about as much as it lay above plain r²SCAN's.", "The remaining notes are on the crystal's structure and ground state.", "In a compound of low-spin Fe, Co or Ni without moments, the gap in r²SCAN+U can be too wide as well as too narrow."], "caution": "Some of these results are doubtful; see the notes after them.", "values": {"refractive_index_at_long_wavelengths": 2.23, "electronic_permittivity": 4.96, "refractive_index_at_589_nm": 2.3, "abbe_number": 22, "onset_of_direct_absorption_at_1_per_μm_eV": 3.94, "onset_above_band_gap_eV": 0.14, "onset_of_direct_absorption_at_10_per_μm_eV": 4.36, "direct_absorption_at_589_nm_per_μm": 0, "efficiency_of_an_ideal_solar_cell_0.5_μm_thick_by_direct_absorption_percent": 0.1}, "structure": {"cell": {"a": 7.771}, "sites": [["Sr", "8c", 0.25, 0.25, 0.25], ["Co", "4a", 0, 0, 0], ["Nb", "4b", 0.5, 0.5, 0.5], ["O", "24e", 0.2462, 0, 0]], "relaxed_in": "r²SCAN+U (U = 2.3 eV on Co)", "starting_structure": "a calculated one from the Materials Project"}, "ground_state": {"method": "r²SCAN+U", "program": "dft", "energy_above_hull_meV_per_atom": 0, "magnetic_order": "none"}, "notes_on_the_results": {"notes": ["The shift to HSE06's gap, of 1.33 eV, is probably set by d or f levels. It would then be false for the other transitions, and this spectrum far from the real one.", "Every transition is moved up by 1.33 eV, which makes the least direct gap 3.80 eV, as in HSE06. That is also its band gap, to within 0.02 eV.", "The transition across r²SCAN+U's least direct gap, at X, is forbidden or nearly so: its Kane energy 2|p|²/m is under 0.01 eV. The first transition at that point whose mean Kane energy is 1 eV or more lies 0.96 eV higher.", "Up to 11 eV, the mean ε₂, smoothed by 0.1 eV, has peaks of 4.7 at 4.8 eV, 11 at 6.1 eV and 4.5 at 10.3 eV.", "If this gap lies between the filled and the empty d levels of Co, HSE06 may overstate it, since in pyrite it sets such levels over 1 eV farther apart than GW does (Zhang and Jiang, 2021, Front. Chem. 9, 747972). The onsets would then be too high, and the index too low.", "The remaining notes are on the crystal's structure and ground state.", "The crystal's relaxation began in space group I4/mmm with 10 atoms in the primitive cell, and ended within 0.03 Å of the higher symmetry of space group Fm-3m."]}, "run_times": {"this_property": ["HSE06 single point with band energies (10 atoms, 75 k-points, bands at 4 k-points): 16 s on 16 vCPUs (Intel Xeon).", "r²SCAN+U single point with independent-particle optics, 2 runs (10 atoms, 7×7×7 k-mesh): 18 s (1 k-point for the optics, 35 empty bands) and 2.5 min (48 empty bands, k·p interpolation between the k-points) on 4 vCPUs (AMD EPYC).", "Together these used 16 vCPU-minutes."]}}